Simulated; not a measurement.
{"formula": "Zr6Fe7Al16", "space_group": "Fm-3m", "property": "magnetic moments under pressure", "method": {"name": "r²SCAN, from cells of slightly less and more volume with the shape and atoms relaxed, at 0 K", "program": "dft", "known_error": "In our tests of r²SCAN on three strongly magnetic metals, the net moment's fall with pressure was within 12% of the measured one in two of them, but three times too small in YFe₂, and in 29 crystals whose d ln m/d ln V was 1 or more, another meta-GGA found no magnetic order in half, and typically differed by a factor of two in the rest."}, "notes": ["The remaining notes are on the crystal's structure and ground state.", "r²SCAN puts the magnetic metals Cr, Fe and Co too low in energy beside many of their compounds, so one that has been made can seem unstable, most of all where that element is among its competing phases.", "r²SCAN can give a metal moments that are too large, or that the real one lacks, and can choose the wrong order."], "caution": "The crystal's structure or ground state is in some doubt; see the notes after the results.", "values": {"log_moment_slope_with_log_volume": 1.67, "hydrostatic_bulk_modulus_GPa": 121}, "structure": {"cell": {"a": 12.153}, "sites": [["Zr", "24e", 0.2982, 0, 0], ["Fe", "4a", 0, 0, 0], ["Fe", "24d", 0, 0.25, 0.25], ["Al", "32f", 0.1184, 0.1184, 0.1184], ["Al", "32f", 0.3354, 0.3354, 0.3354]], "relaxed_in": "r²SCAN", "starting_structure": "a guess, made by putting other elements into a known structure and scaling its cell"}, "ground_state": {"method": "r²SCAN", "program": "dft", "energy_above_hull_meV_per_atom": 46, "magnetic_order": "ferrimagnetic", "kind_of_order_is_decided_in_this_method": false}, "notes_on_the_results": {"notes": ["With 2% less and more volume (steps of 0.02 in ln V), and the shape and atoms relaxed, in the same magnetic order, the pressure changes by +2.52 and −2.32 GPa, which is a bulk modulus of 121 GPa.", "The integral of the spin density's size, which is 0.65 μB per atom, changes by −3.42% when squeezed and by +3.27% when stretched, so d ln m/d ln V is 1.67. The net moment changes by −0.018 and +0.009 μB per formula unit.", "The remaining notes are on the crystal's structure and ground state.", "The magnetic order is undecided, since the lowest states are too close to rank with confidence.", "A non-collinear magnetic order, of which none was calculated, is likely to be lower.", "In its magnetic order, a distortion strains the crystal by up to 0.5% and shifts atoms by up to 0.03 Å, which is averaged out in the structure that is given."]}, "run_times": {"this_property": ["r²SCAN relaxation in a fixed cell, 5 runs (29 atoms, 192 k-points, spin-polarised): from 43 s (3 steps) to 14 min (4 steps) on 16 vCPUs, summing to 20 min."]}}